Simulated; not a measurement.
{"formula": "HfTi5Ga6", "space_group": "Immm", "property": "relaxed structure and formation energy", "method": {"name": "r²SCAN", "program": "dft", "known_error": "On alloys and other crystals with few anions or none in our tests, it missed measured formation enthalpies by 0.05 eV per atom and volumes by 1.5% on average. Its competing phases and elements may have used any of our builds. Put on one zero, their energies agreed within 0.13 meV per atom in nine of ten, but about one magnetic run in fifty ended in another state."}, "notes": ["A learned potential took the relaxation's first steps, and DFT finished it. No distortion of lower symmetry was looked for, except any that an order of spins or orbitals brings, so the crystal may be unstable against one.", "The values with spin–orbit coupling rest on a further run, with no atom moved. All the others leave it out.", "The hull is built from a list of measured and predicted phases of these elements, in the same method. Most of those were relaxed by a learned potential and then loosely by DFT, which in a few left the potential's cell as it was.", "In our tests the cohesive energies of 22 transition metals missed by 0.4 eV per atom on average, and a compound carries its elements' errors in proportion.", "The states at the Fermi level are averaged over about 0.1 eV.", "A label such as Ti1 counts that element's sites, in the structure's order.", "The formation energy is relative to hcp Hf, ω-Ti (lower in r²SCAN than its usual form) and α-Ga.", "Our list of phases has no other structure of this formula, so none was compared."], "values": {"formation_energy_eV_per_atom": -0.504, "energy_above_hull_meV_per_atom": 36, "cohesive_energy_eV_per_atom": 4.41, "band_gap_eV": 0.0, "states_at_fermi_level_per_eV_per_atom": 0.62, "unenhanced_sommerfeld_coefficient_mJ_per_K2_per_mol_of_atoms": 1.46, "density_g_per_cm3": 7.28, "volume_Å3_per_atom": 15.89, "magnetic_order": "none", "list_of_orders": [{"order": "spins opposed in all of the Ti2–Ti3 pairs at 2.79 Å and none of the Ti3–Ti3 pairs at 4.00 Å (0.2 μB on Ti)", "energy_meV_per_magnetic_atom": -0.7}, {"order": "no moments", "energy_meV_per_magnetic_atom": 0}], "formation_energy_with_spin_orbit_eV_per_atom": -0.505, "band_gap_with_spin_orbit_eV": 0.0, "states_at_fermi_level_with_spin_orbit_per_eV_per_atom": 0.62, "dimensions_of_bonding": 3, "is_polar": false, "nearest_neighbours_Å": {"Ti–Ga": 2.76, "Ti–Ti": 2.79, "Hf–Ga": 2.84}, "neighbours": {"Hf": "8 Ga (4 at 2.84 and 4 at 2.85 Å) and 4 Ti at 2.86 Å [cuboctahedron]", "Ti1": "8 Ga (4 at 2.79 and 4 at 2.82 Å) and 4 Ti at 2.83 Å [cuboctahedron]", "Ti2": "4 Ti (2 at 2.79 and 2 at 2.83 Å) and 8 Ga (2 at 2.79, 4 at 2.81 and 2 at 2.82 Å) [cuboctahedron]", "Ti3": "8 Ga (2 at 2.76, 4 at 2.83 and 2 at 2.88 Å), 2 Ti at 2.79 Å and 2 Hf at 2.86 Å [cuboctahedron]", "Ga1": "6 Ti (4 at 2.79 and 2 at 2.88 Å), 4 Ga at 2.84 Å and 2 Hf at 2.84 Å [cuboctahedron]", "Ga2": "7 Ti at 2.76 to 2.83 Å, 4 Ga (2 at 2.80 and 2 at 2.84 Å) and 1 Hf at 2.85 Å [cuboctahedron]"}, "shortest_distances_of_other_pairs_Å": {"Hf–Hf": 4.0}, "lowest_mixture_of_other_formulas": [{"formula": "TiGa", "space_group": "P4/mmm", "share_of_atoms": 0.833, "formation_energy_eV_per_atom": -0.527, "structure_is_from": "the Materials Project"}, {"formula": "HfGa", "space_group": "I4_1/amd", "share_of_atoms": 0.167, "formation_energy_eV_per_atom": -0.604, "structure_is_by_analogy": true}], "energy_above_that_mixture_meV_per_atom": 36}, "structure": {"cell": {"a": 3.997, "b": 7.954, "c": 11.995}, "sites": [["Hf", "2a", 0, 0, 0], ["Ti", "2d", 0.5, 0, 0.5], ["Ti", "4i", 0, 0, 0.3334], ["Ti", "4j", 0.5, 0, 0.171], ["Ga", "4h", 0, 0.2455, 0.5], ["Ga", "8l", 0, 0.252, 0.1685]], "relaxed_in": "r²SCAN", "before_relaxation": {"source": "a calculated one from the Alexandria database", "space_group": "Immm", "cell": {"a": 4.026, "b": 7.972, "c": 12.101}, "sites": [["Hf", "2a", 0, 0, 0], ["Ti", "2d", 0.5, 0, 0.5], ["Ti", "4i", 0, 0, 0.3332], ["Ti", "4j", 0.5, 0, 0.1706], ["Ga", "4h", 0, 0.2451, 0.5], ["Ga", "8l", 0, 0.2522, 0.1686]]}}, "notes_on_the_results": {"notes": ["The HfGa in the mixture lies 29 meV per atom below a measured form, which is in space group Pbcm (COD 1522450).", "This is the lowest state found from 23 collinear starts. The list's distances and energies, per magnetic atom, are from rougher runs with fewer k-points, on the structure relaxed from parallel spins. With the two compared states relaxed and with the full k-points, the lowest of them no longer lies lower. The atoms that count as magnetic here are 4/5 of the Ti."]}, "run_times": {"relaxation_and_ground_state": ["The learned potential PET-MAD, first guess at the structure, which DFT may not use (12 atoms): 12 s on 4 vCPUs (AMD EPYC).", "r²SCAN single point, 14 runs (12 atoms): from 9 s (189 k-points, light settings) to 46 s (189 k-points, spin-polarised, light settings) on 4 vCPUs (AMD EPYC), summing to 6.1 min.", "r²SCAN single point, 16 runs (24 atoms, spin-polarised): from 32 s (160 k-points, light settings) to 75 s (144 k-points, light settings) on 16 vCPUs (AMD EPYC), summing to 14 min.", "r²SCAN relaxation (12 atoms, 225 k-points, 5 steps): 11 s on 16 vCPUs (AMD EPYC).", "r²SCAN single point with band energies (12 atoms, 288 k-points, bands at 193 k-points): 15 s on 16 vCPUs (AMD EPYC).", "r²SCAN single point with density of states (12 atoms, 128 k-points, 1,024-point k-mesh for the density of states): 9 s on 16 vCPUs (AMD EPYC).", "r²SCAN+SOC single point with density of states (12 atoms, 128 k-points, 1,024-point k-mesh for the density of states): 34 s on 16 vCPUs (AMD EPYC).", "Together these used 4.3 vCPU-hours."]}}